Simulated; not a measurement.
{"formula": "BaPd3F9", "space_group": "C222_1", "property": "altermagnetism and spin splitting", "method": {"name": "r²SCAN", "program": "dft", "known_error": "Its classing of a given order agreed with a second analysis for all 137 antiferromagnets in our tests, so it is as sure as the calculated order and structure."}, "notes": ["The remaining notes are on the crystal's structure and ground state.", "r²SCAN can choose the wrong magnetic order, or give one to a crystal that really has none."], "caution": "The crystal's structure or ground state is in some doubt; see the notes after the results.", "values": {"is_altermagnet": false, "largest_spin_moment_within_a_sphere_μB": 1.22, "best_other_order_less_best_altermagnet_meV_per_magnetic_atom": -13}, "structure": {"cell": {"a": 8.093, "b": 12.876, "c": 7.939}, "sites": [["Ba", "4b", 0, 0.0993, 0.25], ["Pd", "4b", 0, 0.7981, 0.25], ["Pd", "8c", 0.0948, 0.3995, 0.3905], ["F", "4a", 0.5538, 0, 0], ["F", "8c", 0.0114, 0.2836, 0.9957], ["F", "8c", 0.0055, 0.0844, 0.5769], ["F", "8c", 0.2052, 0.4762, 0.6943], ["F", "8c", 0.2329, 0.2942, 0.2785]], "relaxed_in": "r²SCAN", "starting_structure": "a calculated one from the Alexandria database"}, "ground_state": {"method": "r²SCAN", "program": "dft", "energy_above_hull_meV_per_atom": 85, "magnetic_order": "antiferromagnetic"}, "notes_on_the_results": {"notes": ["In the calculated order, spins are parallel out to 5.80 Å, and opposed in all of the Pd1–Pd1 pairs at 6.54 Å and in all at 7.60 Å. That leaves out the Pd atoms with smaller moments. An element's sites are numbered as they come in the structure. The real crystal's pattern can be another.", "It isn't an altermagnet, since a translation takes one spin's atoms to the other's, which makes the two spins' bands the same at every k-point. Of the orders that were searched, the best altermagnet lies 13 meV per magnetic atom higher.", "The remaining notes are on the crystal's structure and ground state.", "Without a U, the gap in r²SCAN of a compound with moments on an open d shell can be several times too narrow."]}}